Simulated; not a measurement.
{"material": "amorphous SiO₂/largely crystalline HfO₂ with an oxide layer of 50% In and 50% Sn", "family": "dipole layers between amorphous silica and largely crystalline hafnia", "design": {"dopant": "Sn", "codopant": "In", "share": 50}, "added_cations_1e14_per_cm2": {"In": 3.63, "Sn": 3.63}, "method": "Learned potentials made this structure. NEP89 quenched the two films, and PET-MAD relaxed them, and then, with every mass set to 25 u, melted the middle of the stack at 5000 K, held it at 3200 K for 4.5 ps, cooled it to 1400 K in 9 ps and then to 100 K, and relaxed it. r²SCAN at 500 eV (PAW, Γ point, dipole correction) then relaxed it for up to 12 steps, towards 0.12 eV/Å. Atoms tagged 0 stayed where the potentials put them, and those tagged 2 moved as one body. The undoped stacks' and crystalline oxides' values were calculated beforehand in the DFT code, with the same PAW files. A threshold shift is the vacuum step of a blank, which is the same stack with a layer of HfO₂, less this stack's.", "check_against_measurements": "This method missed its check: for six elements, differences between mean shifts were 0.32 V off, where 0.25 was allowed and predicting no change gives 0.44. That supports a large change's direction, and not its size. The other quantities are unchecked. No measured shift was compared for In. No measured shift was compared for Sn.", "limits": "There is no silicon channel, gate metal or fixed charge, and the layer was put at the interface by hand. The potentials have no explicit long-range electrostatics. PET-MAD's energies favour large dipoles more than r²SCAN's do, so it probably exaggerates differences between layers. The slab's free faces can set its gap. The melt's height is fixed by an assumed volume for each oxide, which the added thickness mostly repeats.", "note": "This is one small glass. Its step scatters from glass to glass by 0.6 to 1.2 V, depending on the layer, so only the mean of many is a prediction. A state's shares are as the DFT code divides it among the atoms, and another division would give other shares.", "zero_of_the_shifts": "The blank only adds HfO₂ to HfO₂, which should shift nothing, yet its vacuum step lies 0.26 ± 0.05 V from that of the stack with no layer, for an unknown cause. So the zero of these shifts is unsure by about that much, and those from the blank were mostly more negative than the measured ones. This layer's mean shift is negative from the blank and positive from the stack with no layer, so the calculation doesn't show which way it moves a threshold.", "threshold_shift_of_all_cells_V": {"mean": -0.106, "standard_error": 0.069, "cells": 125, "mean_from_the_stack_with_no_layer": 0.149}, "r2SCAN": {"vacuum_step_hafnia_less_silica_eV": -0.903, "slab_gap_eV": 1.539, "highest_filled_state_shares": {"O": 0.95, "Si": 0.01, "Hf": 0.02, "Sn": 0.01, "In": 0.01}, "lowest_empty_state_shares": {"O": 0.55, "Si": 0.05, "Hf": 0.0, "Sn": 0.38, "In": 0.02}, "threshold_shift_V": -0.921, "largest_force_left_eV_per_angstrom": 0.097, "dopants": {"In": {"effective_coordination_number": 4.34, "oxygen_bond_angstrom": 2.091, "share_of_its_oxygens_on_Si": 0.44, "share_of_its_oxygens_on_Hf": 0.69}, "Sn": {"effective_coordination_number": 4.5, "oxygen_bond_angstrom": 2.015, "share_of_its_oxygens_on_Si": 0.53, "share_of_its_oxygens_on_Hf": 0.47}}, "Si_O_Si_bridges": 38, "oxygens_on_one_Si": 20, "O_O_bonds": 0}, "structure_from_the_learned_potentials": {"cell_angstrom": [10.5, 10.5, 29.0], "elements": "O Si O O O O O O Si Si O O O Si O O O Si O O Si O O O Si Si O Si Si Si Si O O O O O O Si Si O Si O Si O O O O O Si Si O O O Si O O O Si O O Si O Si O O Si Si O O O O O Hf O O O Hf O O O O O O O O O Hf O Hf O O O O O O O Hf O O O O O Hf O Hf O O O Hf O Hf Hf Hf O O O Hf O Hf Hf O O O Hf Hf O Hf O Hf O O Hf O O O Hf O Hf Hf Hf O Hf O O Sn In O O O Sn In O O Sn O O In O O O O Sn O O O In", "tags": "1100001100011111010100011011000110001000100101011100010010010101011010002121112222112222121221221112211112122222121211112112212221221111121221111111111111111111111111", "positions_angstrom": [[0.257, 5.845, 11.916], [0.62, 1.333, 9.352], [7.84, 9.416, 5.673], [8.157, 5.403, 7.462], [1.144, 0.239, 5.92], [3.814, 4.537, 5.66], [7.148, 8.87, 10.224], [6.971, 0.956, 9.687], [5.002, 1.686, 6.195], [2.759, 5.348, 6.623], [5.724, 2.92, 5.449], [6.424, 2.223, 12.645], [4.736, 10.159, 10.115], [5.154, 7.678, 16.559], [8.712, 4.176, 12.281], [8.251, 6.622, 11.219], [7.448, 3.324, 8.971], [9.322, 5.419, 11.324], [1.737, 1.59, 8.042], [4.512, 3.44, 14.401], [8.158, 5.497, 5.835], [0.932, 2.723, 5.722], [3.029, 6.828, 6.041], [9.402, 4.88, 9.806], [0.912, 2.484, 16.961], [9.995, 9.21, 8.725], [9.783, 8.492, 10.12], [1.674, 5.888, 12.754], [6.322, 9.556, 6.239], [4.019, 7.942, 6.657], [8.679, 4.283, 8.513], [5.062, 5.724, 10.063], [8.84, 8.836, 12.401], [1.177, 5.092, 6.522], [6.14, 9.698, 7.857], [0.122, 8.522, 5.677], [1.684, 6.479, 16.24], [4.744, 5.787, 8.519], [5.435, 4.437, 5.904], [9.903, 0.354, 8.775], [4.501, 5.771, 11.612], [5.652, 0.36, 5.579], [0.051, 3.935, 6.3], [4.887, 7.172, 12.246], [9.838, 3.474, 7.694], [4.975, 2.709, 10.031], [8.956, 8.503, 7.713], [1.795, 0.849, 10.401], [0.911, 5.152, 15.546], [6.202, 2.292, 9.076], [4.578, 7.365, 8.094], [5.369, 8.294, 5.825], [9.338, 4.465, 5.346], [8.44, 8.228, 11.007], [8.583, 6.984, 5.435], [2.973, 9.179, 6.566], [10.146, 2.271, 10.352], [1.333, 9.26, 6.524], [5.412, 1.902, 7.74], [5.283, 4.498, 12.232], [9.041, 8.372, 6.091], [6.672, 7.668, 17.141], [1.845, 1.586, 6.422], [7.847, 9.923, 15.596], [5.596, 4.886, 7.466], [4.984, 3.056, 12.915], [6.227, 9.961, 9.472], [3.397, 1.702, 6.012], [9.823, 5.256, 15.513], [3.217, 5.222, 8.206], [0.969, 8.95, 8.08], [6.674, 5.241, 5.205], [6.531, 7.61, 23.368], [1.657, 0.02, 19.581], [10.487, 5.872, 23.742], [4.104, 4.56, 17.83], [7.997, 9.506, 17.57], [9.254, 2.299, 20.191], [2.429, 9.368, 23.789], [5.234, 9.359, 23.738], [2.747, 4.112, 21.965], [0.028, 4.123, 21.778], [6.581, 9.395, 19.25], [7.165, 0.887, 17.774], [2.429, 5.862, 23.783], [8.003, 0.613, 21.978], [6.529, 0.611, 23.365], [7.675, 9.364, 23.795], [2.669, 6.0, 18.216], [0.034, 0.614, 21.782], [7.576, 2.626, 15.124], [10.479, 2.375, 23.732], [2.753, 0.613, 21.974], [9.875, 2.299, 16.493], [5.284, 7.604, 21.78], [8.006, 7.617, 21.984], [2.826, 9.427, 18.597], [1.27, 5.212, 19.225], [9.686, 10.419, 17.901], [5.277, 4.109, 21.772], [2.423, 2.367, 23.784], [5.206, 1.046, 15.077], [5.624, 0.936, 19.218], [4.259, 0.344, 17.899], [7.99, 2.684, 17.122], [0.036, 7.629, 21.789], [8.934, 4.198, 18.173], [8.0, 4.119, 21.972], [3.867, 5.862, 22.255], [7.67, 2.364, 23.784], [9.118, 5.867, 22.268], [1.28, 4.116, 23.362], [8.296, 8.408, 14.211], [5.282, 0.606, 21.777], [9.478, 9.326, 20.211], [5.232, 5.855, 23.734], [5.523, 7.712, 19.698], [9.093, 7.673, 18.072], [10.33, 7.589, 19.655], [10.248, 4.024, 19.639], [5.228, 2.362, 23.731], [4.103, 9.182, 20.151], [9.36, 5.892, 20.175], [1.285, 7.617, 23.372], [1.28, 0.616, 23.366], [3.932, 5.958, 20.05], [3.869, 9.363, 22.26], [7.675, 5.86, 23.793], [9.113, 2.368, 22.258], [10.129, 8.374, 14.967], [10.485, 9.375, 23.753], [3.864, 2.363, 22.254], [4.326, 2.363, 20.101], [6.401, 2.915, 18.71], [3.777, 2.074, 12.38], [10.347, 0.658, 19.579], [1.431, 4.025, 16.601], [6.525, 4.112, 23.36], [3.586, 0.323, 15.822], [9.122, 9.368, 22.272], [2.754, 7.615, 21.977], [5.149, 4.19, 19.597], [7.036, 4.605, 16.476], [0.784, 2.454, 18.619], [3.696, 1.284, 10.61], [8.141, 4.654, 14.499], [2.907, 9.688, 14.19], [2.256, 9.291, 16.662], [4.862, 9.027, 15.775], [6.98, 0.845, 14.211], [7.912, 5.987, 17.836], [6.451, 5.9, 19.38], [8.731, 0.996, 13.08], [1.549, 8.321, 15.048], [4.242, 7.627, 17.98], [1.699, 7.737, 18.933], [5.017, 4.51, 15.954], [2.06, 1.541, 16.336], [6.485, 9.51, 13.426], [2.882, 5.462, 11.748], [1.503, 4.89, 14.043], [8.558, 2.221, 11.627], [7.596, 6.603, 14.266], [4.666, 6.496, 15.599], [2.029, 7.339, 13.365], [4.64, 8.579, 13.628]]}, "structure_after_r2SCAN": {"cell_angstrom": [10.5, 10.5, 29.0], "elements": "O Si O O O O O O Si Si O O O Si O O O Si O O Si O O O Si Si O Si Si Si Si O O O O O O Si Si O Si O Si O O O O O Si Si O O O Si O O O Si O O Si O Si O O Si Si O O O O O Hf O O O Hf O O O O O O O O O Hf O Hf O O O O O O O Hf O O O O O Hf O Hf O O O Hf O Hf Hf Hf O O O Hf O Hf Hf O O O Hf Hf O Hf O Hf O O Hf O O O Hf O Hf Hf Hf O Hf O O Sn In O O O Sn In O O Sn O O In O O O O Sn O O O In", "tags": "1100001100011111010100011011000110001000100101011100010010010101011010002121112222112222121221221112211112122222121211112112212221221111121221111111111111111111111111", "positions_angstrom": [[0.38, 5.828, 11.84], [0.66, 1.311, 9.352], [7.84, 9.416, 5.673], [8.157, 5.403, 7.462], [1.144, 0.239, 5.92], [3.814, 4.537, 5.66], [7.257, 8.886, 10.237], [6.996, 0.943, 9.65], [5.002, 1.686, 6.195], [2.759, 5.348, 6.623], [5.724, 2.92, 5.449], [6.673, 2.186, 12.555], [4.814, 10.088, 10.163], [5.507, 7.638, 16.476], [8.871, 4.165, 12.271], [8.331, 6.615, 11.226], [7.448, 3.324, 8.971], [9.419, 5.424, 11.306], [1.737, 1.59, 8.042], [4.79, 3.401, 14.351], [8.158, 5.497, 5.835], [0.932, 2.723, 5.722], [3.029, 6.828, 6.041], [9.423, 4.876, 9.79], [1.244, 2.483, 16.864], [9.995, 9.21, 8.725], [9.86, 8.432, 10.085], [1.798, 5.879, 12.683], [6.322, 9.556, 6.239], [4.019, 7.942, 6.657], [8.679, 4.283, 8.513], [5.144, 5.708, 10.033], [9.086, 8.803, 12.373], [1.177, 5.092, 6.522], [6.14, 9.698, 7.857], [0.122, 8.522, 5.677], [2.017, 6.478, 16.142], [4.744, 5.787, 8.519], [5.435, 4.437, 5.904], [9.903, 0.354, 8.775], [4.63, 5.704, 11.593], [5.652, 0.36, 5.579], [0.051, 3.935, 6.3], [5.057, 7.074, 12.259], [9.838, 3.474, 7.694], [4.968, 2.654, 10.026], [8.956, 8.503, 7.713], [1.85, 0.822, 10.394], [1.187, 5.166, 15.51], [6.21, 2.275, 9.074], [4.578, 7.365, 8.094], [5.369, 8.294, 5.825], [9.338, 4.465, 5.346], [8.545, 8.215, 11.014], [8.583, 6.984, 5.435], [2.973, 9.179, 6.566], [10.221, 2.29, 10.328], [1.333, 9.26, 6.524], [5.412, 1.902, 7.74], [5.418, 4.399, 12.125], [9.041, 8.372, 6.091], [7.037, 7.619, 17.03], [1.845, 1.586, 6.422], [8.149, 9.89, 15.554], [5.596, 4.886, 7.466], [5.206, 2.977, 12.865], [6.293, 9.939, 9.475], [3.397, 1.702, 6.012], [10.095, 5.29, 15.585], [3.217, 5.222, 8.206], [0.969, 8.95, 8.08], [6.674, 5.241, 5.205], [6.888, 7.538, 23.274], [2.057, 0.052, 19.46], [10.844, 5.8, 23.647], [4.42, 4.501, 17.753], [8.358, 9.455, 17.527], [9.608, 2.227, 20.091], [2.786, 9.296, 23.694], [5.59, 9.288, 23.643], [3.104, 4.041, 21.87], [0.385, 4.052, 21.684], [6.937, 9.317, 19.177], [7.511, 0.824, 17.734], [2.786, 5.79, 23.688], [8.36, 0.542, 21.883], [6.886, 0.539, 23.27], [8.032, 9.292, 23.7], [3.013, 5.965, 18.15], [0.391, 0.543, 21.687], [7.882, 2.568, 15.064], [10.836, 2.303, 23.638], [3.11, 0.541, 21.879], [10.215, 2.297, 16.376], [5.641, 7.533, 21.685], [8.363, 7.546, 21.889], [3.179, 9.392, 18.513], [1.547, 5.245, 19.123], [10.032, 10.41, 17.806], [5.634, 4.038, 21.678], [2.78, 2.295, 23.689], [5.505, 1.019, 14.971], [5.95, 0.874, 19.143], [4.606, 0.302, 17.786], [8.327, 2.608, 17.059], [0.393, 7.557, 21.694], [9.235, 4.116, 18.125], [8.357, 4.047, 21.877], [4.224, 5.79, 22.161], [8.027, 2.292, 23.689], [9.475, 5.796, 22.173], [1.636, 4.044, 23.267], [8.601, 8.367, 14.191], [5.639, 0.534, 21.682], [9.867, 9.253, 20.102], [5.589, 5.784, 23.639], [5.875, 7.647, 19.617], [9.464, 7.619, 17.983], [10.699, 7.495, 19.567], [10.582, 3.969, 19.556], [5.585, 2.291, 23.636], [4.465, 9.139, 20.057], [9.674, 5.827, 20.082], [1.642, 7.546, 23.277], [1.637, 0.545, 23.272], [4.253, 5.895, 19.954], [4.226, 9.291, 22.166], [8.032, 5.789, 23.698], [9.47, 2.296, 22.164], [10.421, 8.391, 14.949], [10.842, 9.304, 23.658], [4.221, 2.292, 22.159], [4.661, 2.298, 20.009], [6.722, 2.853, 18.627], [4.003, 1.932, 12.429], [10.72, 0.599, 19.494], [1.761, 4.033, 16.526], [6.882, 4.04, 23.266], [3.895, 0.305, 15.743], [9.479, 9.296, 22.178], [3.111, 7.544, 21.882], [5.481, 4.124, 19.506], [7.357, 4.544, 16.425], [1.13, 2.437, 18.517], [3.757, 1.195, 10.654], [8.464, 4.624, 14.509], [3.21, 9.634, 14.112], [2.582, 9.278, 16.582], [5.186, 8.987, 15.699], [7.29, 0.778, 14.181], [8.275, 5.931, 17.762], [6.778, 5.84, 19.28], [8.991, 0.955, 13.016], [1.842, 8.306, 14.985], [4.602, 7.576, 17.892], [2.059, 7.718, 18.836], [5.341, 4.458, 15.896], [2.393, 1.553, 16.224], [6.791, 9.466, 13.358], [3.012, 5.418, 11.702], [1.644, 4.874, 13.967], [8.684, 2.234, 11.645], [7.926, 6.557, 14.185], [5.029, 6.45, 15.514], [2.124, 7.336, 13.266], [4.959, 8.56, 13.57]]}, "run_times": ["melt and quench of 2 cells with the learned potential PET-MAD, 64 runs (166 atoms): 2,500 to 6,075 s each on 4 vCPUs (AMD EPYC, Intel Xeon).", "r²SCAN relaxation, 127 runs (166 atoms): 131 to 1,155 s each on 16 vCPUs (AMD EPYC, Intel Xeon).", "HSE06 single point, 4 runs (166 atoms): 437 to 1,219 s each on 16 vCPUs (AMD EPYC, Intel Xeon)."]}